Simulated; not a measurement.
{"material": "amorphous SiO₂/largely crystalline HfO₂ with an oxide layer of 75% Te and 25% Dy", "family": "dipole layers between amorphous silica and largely crystalline hafnia", "design": {"dopant": "Te", "codopant": "Dy", "share": 25}, "added_cations_1e14_per_cm2": {"Dy": 1.81, "Te": 5.44}, "method": "Learned potentials made this structure. NEP89 quenched the two films, and PET-MAD relaxed them, and then, with every mass set to 25 u, melted the middle of the stack at 5000 K, held it at 3200 K for 4.5 ps, cooled it to 1400 K in 9 ps and then to 100 K, and relaxed it. r²SCAN in our DFT code at 500 eV (PAW, Γ point, dipole correction) then relaxed it for up to 12 steps, towards 0.12 eV/Å. Atoms tagged 0 stayed where the potentials put them, and those tagged 2 moved as one body. The undoped stacks' and crystalline oxides' values were calculated beforehand in our DFT code, with the same PAW files. A threshold shift is the vacuum step of a blank, which is the same stack with a layer of HfO₂, less this stack's. The learned potential is poor for open 4f shells, so it melted Y in place of Dy, and only the DFT relaxation tells the two apart. There Dy is trivalent, with its 4f electrons held in the core, so their levels are left out of the gap.", "check_against_measurements": "This method missed its check: for six elements, differences between mean shifts were 0.32 V off, where 0.25 was allowed and predicting no change gives 0.44. That supports a large change's direction, and not its size. The other quantities are unchecked. Measured with Dy alone, in other stacks: about −0.25 V from a 1 nm cap, of which an unknown share reached the interface (Van Elshocht et al., Journal of Vacuum Science and Technology B 27, 209, 2009). No measured shift was compared for Te.", "limits": "There is no silicon channel, gate metal or fixed charge, and the layer was put at the interface by hand. The potentials have no explicit long-range electrostatics. PET-MAD's energies favour large dipoles more than r²SCAN's do, so it probably exaggerates differences between layers. The slab's free faces can set its gap. The melt's height is fixed by an assumed volume for each oxide, which the added thickness mostly repeats.", "note": "This is one small glass. Its step scatters from glass to glass by 0.6 to 1.2 V, depending on the layer, so only the mean of many is a prediction. A state's shares are as our DFT code divides it among the atoms, and another division would give other shares.", "caution": "Some of these results are doubtful; see the notes after them.", "zero_of_the_shifts": "The blank only adds HfO₂ to HfO₂, which should shift nothing, yet its vacuum step lies 0.26 ± 0.05 V from that of the stack with no layer, for an unknown cause. So the zero of these shifts is unsure by about that much, and those from the blank were mostly more negative than the measured ones.", "threshold_shift_of_all_cells_V": {"mean": -0.775, "standard_error": 0.076, "cells": 127, "mean_from_the_stack_with_no_layer": -0.503}, "r2SCAN": {"vacuum_step_hafnia_less_silica_eV": -1.47, "slab_gap_eV": 3.484, "highest_filled_state_shares": {"Si": 0.01, "O": 0.73, "Hf": 0.02, "Te": 0.23, "Dy": 0.0}, "lowest_empty_state_shares": {"Si": 0.0, "O": 0.43, "Hf": 0.08, "Te": 0.48, "Dy": 0.01}, "threshold_shift_V": 0.509, "largest_force_left_eV_per_angstrom": 0.094, "dopants": {"Dy": {"effective_coordination_number": 6.92, "oxygen_bond_angstrom": 2.324, "share_of_its_oxygens_on_Si": 0.0, "share_of_its_oxygens_on_Hf": 0.69}, "Te": {"effective_coordination_number": 3.25, "oxygen_bond_angstrom": 1.92, "share_of_its_oxygens_on_Si": 0.11, "share_of_its_oxygens_on_Hf": 0.56}}, "Si_O_Si_bridges": 46, "oxygens_on_one_Si": 4, "O_O_bonds": 0}, "structure_from_the_learned_potentials": {"cell_angstrom": [10.5, 10.5, 30.0], "elements": "Si O Si O O Si Si O Si O O O O Si O Si O O O O Si O Si O O Si Si Si O O O O Si O O Si O O O Si O O O Si O Si O O O O O O O Si Si O O O O O O O Si Si Si O Si O O Si O O Hf Hf Hf Hf Hf O O O Hf Hf O Hf Hf O O O O O O Hf O O O O O O Hf Hf O Hf O O O O O O Hf O O O Hf O Hf O Hf Hf O O O O O Hf O Hf O O O O O Hf Hf O Hf Hf O O O O O O O O O O O O Te Te Te O O O O O Dy O Te Dy O O O Te O Te O", "tags": "11110010100100000000010111100001010100101010001010110011000111111111001122212222211122112112121211111212111212122212112122121212122112212111212211111111111111111111111", "positions_angstrom": [[7.088, 4.764, 9.156], [4.859, 2.315, 11.923], [1.051, 2.317, 11.878], [0.218, 7.58, 12.699], [0.617, 8.298, 5.807], [5.634, 7.336, 8.488], [5.469, 3.826, 11.657], [6.863, 6.361, 8.937], [9.838, 8.248, 11.49], [8.092, 10.269, 7.883], [0.619, 5.64, 5.943], [5.094, 8.05, 9.816], [3.835, 1.949, 5.317], [0.667, 4.243, 6.773], [4.625, 6.351, 7.662], [8.202, 0.136, 6.289], [4.425, 3.103, 7.558], [7.179, 9.641, 5.477], [0.771, 4.534, 8.371], [8.822, 2.155, 8.517], [4.677, 1.736, 8.397], [5.937, 4.04, 10.084], [8.435, 2.931, 7.151], [2.632, 8.864, 9.494], [6.687, 4.057, 12.72], [3.143, 5.944, 11.625], [3.825, 1.245, 11.222], [1.352, 7.004, 6.403], [7.817, 1.752, 6.166], [5.42, 7.312, 5.315], [9.778, 3.491, 6.451], [0.141, 8.574, 10.118], [3.579, 0.453, 5.96], [8.068, 1.14, 13.163], [2.006, 3.444, 6.34], [3.825, 8.693, 10.58], [9.753, 10.49, 5.808], [1.272, 7.04, 8.036], [3.442, 7.555, 11.692], [5.799, 8.831, 5.882], [4.21, 10.142, 11.244], [2.869, 7.014, 5.854], [2.348, 1.337, 11.848], [7.788, 0.97, 8.932], [6.238, 1.427, 8.721], [0.658, 9.84, 6.305], [8.387, 4.646, 10.122], [2.009, 0.063, 5.75], [0.186, 5.896, 10.325], [0.725, 9.852, 7.914], [7.978, 0.64, 10.488], [9.216, 9.569, 12.117], [3.978, 0.544, 7.538], [3.627, 3.347, 6.162], [0.433, 6.02, 13.139], [10.22, 1.457, 11.598], [5.976, 8.555, 7.475], [4.214, 4.76, 5.564], [7.401, 4.099, 7.674], [1.926, 5.633, 12.632], [8.648, 7.169, 11.151], [3.775, 1.795, 9.713], [9.242, 5.662, 11.0], [1.263, 4.792, 9.858], [8.854, 0.629, 11.87], [6.619, 4.412, 17.114], [1.169, 8.545, 8.877], [9.697, 5.127, 12.461], [4.566, 9.791, 5.399], [4.319, 6.324, 6.059], [1.19, 3.422, 10.703], [2.705, 5.497, 10.108], [6.824, 4.382, 23.153], [9.412, 2.629, 24.251], [4.161, 9.631, 24.244], [2.616, 4.273, 19.434], [9.414, 9.629, 24.249], [8.265, 0.882, 24.677], [5.415, 6.13, 22.668], [2.693, 6.131, 22.864], [1.578, 4.382, 23.155], [5.091, 6.105, 20.602], [3.84, 2.683, 18.985], [10.428, 2.678, 20.625], [9.411, 6.128, 24.251], [5.455, 4.385, 24.628], [1.184, 7.85, 20.797], [2.162, 0.839, 17.152], [0.205, 7.884, 24.617], [4.036, 7.816, 20.638], [5.738, 8.674, 14.795], [1.578, 7.882, 23.148], [1.258, 2.693, 19.164], [8.263, 4.382, 24.679], [1.73, 8.514, 16.658], [0.204, 4.377, 24.625], [1.293, 0.804, 21.009], [9.881, 1.55, 15.269], [7.714, 7.896, 19.352], [2.609, 1.02, 19.364], [4.04, 1.001, 20.874], [6.827, 7.877, 23.149], [3.987, 4.364, 20.896], [2.691, 2.634, 22.868], [6.545, 0.824, 21.003], [9.296, 1.045, 20.344], [6.385, 6.226, 19.028], [0.166, 2.624, 22.669], [5.291, 2.626, 20.56], [7.945, 6.128, 22.857], [6.535, 7.858, 21.031], [5.412, 2.64, 22.668], [6.828, 0.882, 23.15], [2.69, 9.633, 22.856], [10.34, 9.561, 20.549], [5.454, 0.883, 24.616], [10.48, 3.499, 14.886], [5.052, 9.657, 20.571], [8.265, 7.875, 24.677], [8.974, 9.451, 18.995], [7.94, 2.634, 22.863], [3.014, 7.886, 24.675], [9.166, 7.842, 20.891], [4.161, 2.633, 24.254], [1.296, 4.483, 21.046], [1.575, 0.882, 23.15], [8.969, 6.285, 18.919], [3.014, 0.88, 24.675], [6.826, 2.561, 19.16], [0.163, 9.633, 22.664], [5.455, 7.882, 24.62], [7.69, 0.661, 19.118], [7.589, 4.45, 18.909], [3.014, 4.385, 24.685], [4.163, 6.132, 24.253], [10.3, 6.131, 20.577], [5.414, 9.628, 22.661], [1.049, 9.802, 18.893], [9.245, 4.279, 20.485], [6.529, 4.431, 20.927], [0.17, 6.127, 22.671], [7.275, 7.56, 16.916], [0.205, 0.877, 24.623], [7.937, 9.629, 22.867], [4.391, 4.996, 12.01], [3.758, 5.845, 18.752], [1.045, 5.769, 18.816], [8.144, 0.96, 17.237], [8.063, 1.004, 15.275], [6.648, 4.063, 14.724], [0.763, 10.138, 16.985], [3.666, 6.551, 15.341], [9.261, 3.981, 17.789], [4.364, 8.216, 17.241], [6.33, 5.907, 14.842], [6.414, 9.566, 19.055], [5.333, 6.143, 17.009], [0.253, 5.593, 14.658], [3.753, 8.386, 15.473], [2.668, 7.913, 18.896], [8.472, 9.616, 15.235], [1.0, 4.052, 16.557], [8.502, 3.948, 14.842], [10.349, 5.432, 17.269], [3.626, 9.83, 19.126], [7.464, 7.913, 15.079], [1.023, 2.985, 13.342]]}, "structure_after_r2SCAN": {"cell_angstrom": [10.5, 10.5, 30.0], "elements": "Si O Si O O Si Si O Si O O O O Si O Si O O O O Si O Si O O Si Si Si O O O O Si O O Si O O O Si O O O Si O Si O O O O O O O Si Si O O O O O O O Si Si Si O Si O O Si O O Hf Hf Hf Hf Hf O O O Hf Hf O Hf Hf O O O O O O Hf O O O O O O Hf Hf O Hf O O O O O O Hf O O O Hf O Hf O Hf Hf O O O O O Hf O Hf O O O O O Hf Hf O Hf Hf O O O O O O O O O O O O Te Te Te O O O O O Dy O Te Dy O O O Te O Te O", "tags": "11110010100100000000010111100001010100101010001010110011000111111111001122212222211122112112121211111212111212122212112122121212122112212111212211111111111111111111111", "positions_angstrom": [[7.082, 4.764, 9.147], [4.896, 2.305, 11.903], [1.045, 2.316, 11.895], [0.208, 7.57, 12.692], [0.617, 8.298, 5.807], [5.634, 7.336, 8.488], [5.47, 3.829, 11.62], [6.863, 6.361, 8.937], [9.825, 8.24, 11.484], [8.092, 10.269, 7.883], [0.619, 5.64, 5.943], [5.087, 8.052, 9.814], [3.835, 1.949, 5.317], [0.667, 4.243, 6.773], [4.625, 6.351, 7.662], [8.202, 0.136, 6.289], [4.425, 3.103, 7.558], [7.179, 9.641, 5.477], [0.771, 4.534, 8.371], [8.822, 2.155, 8.517], [4.677, 1.736, 8.397], [5.912, 4.044, 10.046], [8.435, 2.931, 7.151], [2.62, 8.856, 9.507], [6.705, 4.094, 12.645], [3.134, 5.933, 11.624], [3.833, 1.248, 11.223], [1.352, 7.004, 6.403], [7.817, 1.752, 6.166], [5.42, 7.312, 5.315], [9.778, 3.491, 6.451], [0.126, 8.568, 10.112], [3.579, 0.453, 5.96], [8.047, 1.164, 13.119], [2.006, 3.444, 6.34], [3.817, 8.685, 10.582], [9.753, 10.49, 5.808], [1.272, 7.04, 8.036], [3.444, 7.542, 11.693], [5.799, 8.831, 5.882], [4.193, 10.139, 11.245], [2.869, 7.014, 5.854], [2.377, 1.382, 11.893], [7.788, 0.97, 8.932], [6.238, 1.427, 8.721], [0.658, 9.84, 6.305], [8.378, 4.637, 10.109], [2.009, 0.063, 5.75], [0.176, 5.892, 10.311], [0.725, 9.852, 7.914], [7.986, 0.629, 10.481], [9.214, 9.562, 12.122], [3.978, 0.544, 7.538], [3.627, 3.347, 6.162], [0.419, 6.006, 13.121], [10.247, 1.418, 11.59], [5.976, 8.555, 7.475], [4.214, 4.76, 5.564], [7.401, 4.099, 7.674], [1.914, 5.62, 12.626], [8.638, 7.159, 11.146], [3.769, 1.79, 9.713], [9.232, 5.653, 10.986], [1.255, 4.785, 9.86], [8.863, 0.62, 11.856], [6.438, 4.359, 16.945], [1.162, 8.542, 8.876], [9.693, 5.112, 12.439], [4.566, 9.791, 5.399], [4.319, 6.324, 6.059], [1.178, 3.424, 10.724], [2.695, 5.494, 10.107], [6.548, 4.333, 23.011], [9.135, 2.58, 24.11], [3.885, 9.582, 24.103], [2.375, 4.226, 19.263], [9.137, 9.58, 24.107], [7.988, 0.834, 24.535], [5.139, 6.081, 22.527], [2.417, 6.082, 22.722], [1.301, 4.333, 23.014], [4.857, 6.044, 20.445], [3.606, 2.632, 18.834], [10.198, 2.635, 20.482], [9.134, 6.079, 24.109], [5.179, 4.336, 24.486], [0.942, 7.818, 20.68], [1.918, 0.78, 17.012], [-0.072, 7.835, 24.476], [3.794, 7.752, 20.483], [5.576, 8.66, 14.736], [1.301, 7.834, 23.006], [1.023, 2.632, 19.021], [7.987, 4.333, 24.538], [1.548, 8.461, 16.535], [-0.072, 4.328, 24.484], [1.049, 0.751, 20.865], [9.736, 1.573, 15.246], [7.476, 7.863, 19.204], [2.378, 0.97, 19.226], [3.79, 0.959, 20.732], [6.55, 7.828, 23.008], [3.728, 4.316, 20.737], [2.414, 2.585, 22.726], [6.288, 0.784, 20.862], [9.052, 1.003, 20.235], [6.18, 6.16, 18.879], [-0.11, 2.575, 22.528], [5.043, 2.587, 20.41], [7.669, 6.079, 22.716], [6.28, 7.808, 20.88], [5.136, 2.591, 22.526], [6.552, 0.833, 23.008], [2.414, 9.584, 22.714], [10.097, 9.514, 20.416], [5.177, 0.834, 24.475], [10.411, 3.494, 14.905], [4.81, 9.605, 20.425], [7.988, 7.826, 24.535], [8.739, 9.415, 18.867], [7.664, 2.585, 22.721], [2.738, 7.837, 24.533], [8.915, 7.804, 20.765], [3.885, 2.584, 24.112], [1.045, 4.422, 20.896], [1.299, 0.833, 23.008], [8.773, 6.276, 18.777], [2.738, 0.831, 24.534], [6.594, 2.533, 19.027], [-0.113, 9.584, 22.522], [5.179, 7.833, 24.479], [7.465, 0.63, 19.005], [7.39, 4.408, 18.741], [2.737, 4.336, 24.543], [3.886, 6.084, 24.112], [10.062, 6.106, 20.449], [5.137, 9.579, 22.519], [0.812, 9.727, 18.746], [9.009, 4.224, 20.289], [6.28, 4.388, 20.79], [-0.106, 6.078, 22.529], [7.091, 7.548, 16.825], [-0.072, 0.828, 24.482], [7.661, 9.58, 22.726], [4.371, 4.968, 12.001], [3.554, 5.783, 18.584], [0.845, 5.82, 18.73], [7.987, 0.98, 17.154], [7.924, 1.041, 15.199], [6.604, 4.054, 14.639], [0.555, 10.054, 16.852], [3.544, 6.575, 15.174], [9.085, 4.046, 17.585], [4.167, 8.174, 17.136], [6.264, 5.895, 14.756], [6.182, 9.538, 18.917], [5.131, 6.112, 16.857], [0.222, 5.588, 14.64], [3.603, 8.393, 15.368], [2.439, 7.845, 18.76], [8.222, 9.644, 15.149], [0.912, 4.135, 16.581], [8.454, 4.014, 14.773], [10.182, 5.512, 17.162], [3.387, 9.776, 18.993], [7.293, 7.914, 14.997], [0.958, 2.966, 13.371]]}, "notes_on_the_results": {"known_limit": "Where our DFT code holds a lanthanide's 4f shell in the core, it uses pslibrary's PAW files with an added f projector. That projector was set by agreement with VASP, so a repeat in VASP isn't wholly independent. "}, "run_times": ["melt and quench of 2 cells with the learned potential PET-MAD, 64 runs (167 atoms): 2,079 to 9,464 s each on 4 vCPUs (AMD EPYC, Intel Xeon).", "r²SCAN relaxation in our DFT code, 127 runs (167 atoms): 166 to 764 s each on 16 vCPUs (AMD EPYC, Intel Xeon).", "HSE06 single point in our DFT code, 4 runs (167 atoms): 463 to 773 s each on 16 vCPUs (AMD EPYC)."]}